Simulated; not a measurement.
{"formula": "BaIr4In6", "space_group": "I-42m", "property": "Bader charges", "method": {"name": "r²SCAN, with Bader's analysis of the density", "program": "our DFT code", "known_error": "In our tests on over 100 crystals, our DFT code's and VASP's mean charges of an element differed by 0.01 e in the median, and by about 0.3 e at most, in perchlorates, where our DFT code's match a calculation with all the electrons."}, "notes": ["A Bader charge is not an oxidation state: in a salt it's usually smaller, and in an alloy it also counts how the atoms share the space.", "Our own script averages the atoms' charges, and gives any maximum of the density on a bond between two like atoms of a non-metal or metalloid to those atoms.", "Electrons between the atoms, as in an electride, count as an atom's unless the density has a maximum there.", "The values leave out spin–orbit coupling."], "values": {"mean_charges_e": {"Ba": 1.21, "Ir": -1.08, "In": 0.52}, "mean_basin_volumes_Å3": {"Ba": 25.4, "Ir": 23.4, "In": 21.4}}, "structure": {"cell": {"a": 7.054, "c": 9.943}, "sites": [["Ba", "2a", 0, 0, 0], ["Ir", "8i", 0.1604, 0.1604, 0.4205], ["In", "4c", 0, 0.5, 0], ["In", "8i", 0.1868, 0.1868, 0.7067]], "relaxed_in": "r²SCAN", "starting_structure": "a calculated one from the Alexandria database"}, "ground_state": {"method": "r²SCAN", "program": "our DFT code", "energy_above_hull_meV_per_atom": 44, "magnetic_order": "none"}, "run_times": {"this_property": ["Our DFT code, r²SCAN single point with Bader charges (11 atoms, 7×7×7 k-mesh): 53 s on 4 vCPUs (AMD EPYC)."]}}